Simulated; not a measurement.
{"material": "3 layers of InSe, stacked as AbbA BccB AbbA", "series": ["3 layers of InSe: the stacking changes", "InSe in alternating (ABA) stacking: the number of layers changes"], "method": "Plane-wave PAW DFT in VASP, with static nuclei and a dipole correction, for a free-standing stack. It's relaxed in r²SCAN+rVV10 at 380 eV and 9×9 k-points, and again in each of rev-vdW-DF2, optB86b-vdW and LDA, on that method's own lattice. The lattice is the lone layer's. HSE06-D3(BJ) gives single points on the r²SCAN+rVV10 structures, at 350 eV and 6×6 k-points. Levels are generalised Kohn–Sham ones, on the mesh and the lines of symmetry, or for HSE06 on its mesh and at the main method's edges and valleys. Spin–orbit coupling is left out unless it's named, and starts with spin were tried in r²SCAN+rVV10. Each layer's type of structure is assumed, and it may never have been made in that form. The stacking is chosen, and keeps its threefold symmetry. It needn't be the lowest. The FFT grids are set by hand, so that compared runs share them, and VASP warns wherever one is under its accurate size.", "definitions": "A stacking's letters are its planes' sites from the bottom, with capitals for the anions and a space between layers. Two layers are parallel if the sites run the same way from the first plane of each to its second. The binding energy is against the layers alone on the same lattice, per area of one interface, and a spacing is between the facing planes of atoms. The potential's step is the electrostatic potential in the vacuum above less that below, and so is positive where the dipole points up. An electron's vacuum level is that much higher below than above. The polarisation is the dipole per area, which is ε₀ times the step. The moved electrons are those that cross the middle of a gap as the layers are put together.", "known_errors": ["Against measurements, r²SCAN+rVV10's mean absolute error, as a share of their mean, is 16% for the steps of BN's and four dichalcogenides' parallel stacks of 2 to 6 layers (chiefly Wang et al., arXiv:2108.07659, and Cao et al., arXiv:2407.20303; 14 values, mostly too low; 18% in changes between like cases, with 13 of 16 the right way; mark met); 0.3% for hexagonal layers' lattice constants, against their bulk crystals' (11 values, mostly too high; 2.2% in changes between like cases, with 53 of 53 the right way; mark met); 1.6% for the distances between layers' middles, against their bulk crystals' (13 values, mostly too high; 3.4% in changes between like cases, with 67 of 67 the right way; mark met). The marks are our own, and were set beforehand.", "r²SCAN+rVV10's steps are 10% off measured ones in bilayers and 20% in thicker stacks, for BN and dichalcogenides. It puts MoS₂'s above those of WS₂, MoSe₂ and WSe₂, where the one study of all four puts it lowest.", "The LDA has no long-range dispersion. Its binding energies in an early sample of bilayers differ from r²SCAN+rVV10's by 34% (144 cases, mostly below, and 50% at worst).", "Band edges and gaps weren't checked against measurements. These methods' gaps, HSE06's included, are usually under a free layer's quasiparticle gap."], "layers": [{"layer": "InSe", "structure": "of GaSe's type", "r²SCAN+rVV10": {"own_lattice_constant_A": 4.005, "strain_percent": 0.0, "size_of_its_own_step_V": 0.0}}], "each_layer_against_the_one_below": ["parallel", "parallel"], "lattice_constant_A": {"r²SCAN+rVV10": 4.005, "rev-vdW-DF2": 4.035, "optB86b-vdW": 4.022, "LDA": 3.951}, "binding_energy_meV_per_A2": {"r²SCAN+rVV10": 14.86, "LDA": 10.25}, "spacings_from_the_bottom_A": {"r²SCAN+rVV10": [3.122, 3.122], "rev-vdW-DF2": [3.007, 3.007], "optB86b-vdW": [3.012, 3.012], "LDA": [2.871, 2.871]}, "potential's_step_mV": {"r²SCAN+rVV10": 0.0, "rev-vdW-DF2": 0.0, "optB86b-vdW": 0.0, "LDA": 0.0, "HSE06-D3(BJ)": 0.0}, "methods_agree_on_its_sign": "too small to tell", "polarisation_pC_per_m": {"r²SCAN+rVV10": 0.0, "rev-vdW-DF2": 0.0, "optB86b-vdW": 0.0, "LDA": 0.0, "HSE06-D3(BJ)": 0.0}, "rise_of_the_mean_potential_at_the_atoms_from_each_layer_to_the_next_mV": {"r²SCAN+rVV10": [10.7, -10.7], "rev-vdW-DF2": [7.6, -7.6], "rev-vdW-DF2 with spin–orbit coupling": [7.4, -7.4], "optB86b-vdW": [6.7, -6.7], "LDA": [-0.2, 0.1], "HSE06": [12.3, -12.3]}, "electrons_moved_up_across_each_gap_1e12_per_cm2": {"r²SCAN+rVV10": [0.24, -0.24]}, "gap_eV": {"r²SCAN+rVV10": 1.293, "rev-vdW-DF2": 0.714, "rev-vdW-DF2 with spin–orbit coupling": 0.697, "optB86b-vdW": 0.792, "LDA": 0.801, "HSE06": 1.63}, "valence_and_conduction_edges_against_the_vacuum_above_eV": {"r²SCAN+rVV10": [-5.798, -4.504], "rev-vdW-DF2": [-5.698, -4.984], "rev-vdW-DF2 with spin–orbit coupling": [-5.672, -4.975], "optB86b-vdW": [-5.674, -4.882], "LDA": [-5.619, -4.819], "HSE06": [-6.009, -4.379]}, "their_places": {"r²SCAN+rVV10": ["0.15 of the way from Γ to K, with 26%, 49% and 26% on the layers from the bottom", "Γ, with 29%, 41% and 29% on the layers from the bottom"], "rev-vdW-DF2 with spin–orbit coupling": ["0.15 of the way from Γ to K, with 27%, 46% and 27% on the layers from the bottom", "Γ, with 32%, 37% and 32% on the layers from the bottom"], "HSE06": ["0.15 of the way from Γ to K, with 25%, 49% and 25% on the layers from the bottom", "Γ, with 29%, 42% and 29% on the layers from the bottom"]}, "r²SCAN+rVV10_structure": {"cell_A": [[3.4685, -2.0026, 0.0], [3.4685, 2.0026, 0.0], [0.0, 0.0, 37.0]], "fractional_positions": {"Se": "0.0000 0.0000 0.1988; 0.0000 0.0000 0.3434; 0.3333 0.3333 0.4278; 0.3333 0.3333 0.5722; 0.0000 0.0000 0.6566; 0.0000 0.0000 0.8012", "In": "0.3333 0.3333 0.2334; 0.3333 0.3333 0.3088; 0.6667 0.6667 0.4623; 0.6667 0.6667 0.5377; 0.3333 0.3333 0.6912; 0.3333 0.3333 0.7666"}}, "run_times": ["r²SCAN+rVV10 relaxation in VASP, 3 runs (4 atoms): 139 to 314 s each on 8 vCPUs (AMD EPYC, Intel Xeon).", "r²SCAN+rVV10 relaxation in VASP (12 atoms): 969 s on 16 vCPUs (AMD EPYC).", "r²SCAN+rVV10 single point and bands in VASP (12 atoms): 388 s on 32 vCPUs (AMD EPYC).", "rev-vdW-DF2 relaxation in VASP, 3 runs (4 to 12 atoms): 73 to 464 s each on 8 vCPUs (AMD EPYC).", "rev-vdW-DF2 single point and bands in VASP (12 atoms): 219 s on 16 vCPUs (AMD EPYC).", "rev-vdW-DF2 single point and bands with spin–orbit coupling in VASP (12 atoms): 752 s on 32 vCPUs (AMD EPYC).", "optB86b-vdW relaxation in VASP, 3 runs (4 to 12 atoms): 74 to 455 s each on 8 vCPUs (AMD EPYC, Intel Xeon).", "optB86b-vdW single point and bands in VASP (12 atoms): 221 s on 16 vCPUs (AMD EPYC).", "LDA relaxation in VASP, 3 runs (4 to 12 atoms): 49 to 382 s each on 8 vCPUs (AMD EPYC).", "LDA single point and bands in VASP (12 atoms): 244 s on 16 vCPUs (AMD EPYC).", "r²SCAN+rVV10 single points with spin in VASP (12 atoms): 898 s on 16 vCPUs (Intel Xeon).", "r²SCAN+rVV10 single points of the layers, together and alone, in VASP (12 atoms): 455 s on 16 vCPUs (AMD EPYC).", "HSE06-D3(BJ) single point in VASP (12 atoms): 1,984 s on 32 vCPUs (AMD EPYC)."]}